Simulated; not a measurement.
{"formula": "Pb2TeO5", "space_group": "C2/c", "property": "elastic stiffness", "method": {"name": "r²SCAN, from the stresses under strains of about 1% with the atoms relaxed, at 0 K", "program": "dft", "known_error": "In our tests of r²SCAN on semiconductors and insulators without moments, the bulk modulus was typically 6% from the measured one (167 crystals), and the shear modulus 4%, mostly too high (57)."}, "notes": ["The constants are the independent ones, in Voigt's notation, with x along a and y in the plane of a and b.", "The first three moduli are a polycrystal's, as Hill's means of Reuss's and Voigt's bounds, and they give the sound speeds and the Debye temperature. The hydrostatic bulk modulus is a single crystal's, in the limit of zero pressure. The minimum conductivity is Cahill's estimate of what vibrations alone would carry in the same solid fully disordered, at high temperature, and isn't the crystal's.", "An elastically stable crystal can still have unstable vibrations.", "The values leave out spin–orbit coupling.", "The remaining notes are on the crystal's structure and ground state.", "The gap in r²SCAN is typically 20 to 30% too narrow, by our tests.", "With spin–orbit coupling a gap in r²SCAN is usually too narrow, so it needn't be nearer the real one than the gap without."], "values": {"bulk_modulus_GPa": 80.3, "shear_modulus_GPa": 35.3, "young_modulus_GPa": 92.4, "poisson_ratio": 0.31, "elastically_stable": true, "elastic_constants_GPa": {"C11": 102, "C12": 55.3, "C13": 64.7, "C22": 118, "C23": 47.4, "C33": 190, "C44": 27.8, "C55": 52.6, "C66": 29.3, "C15": -8.7, "C25": 14.5, "C35": -9.8, "C46": 0.3}, "density_g_per_cm3": 8.7, "hydrostatic_bulk_modulus_GPa": 78.0, "bulk_modulus_bounds_GPa": [78.0, 82.7], "shear_modulus_bounds_GPa": [32.5, 38.1], "universal_anisotropy_index": 0.91, "bulk_over_shear_modulus": 2.28, "young_moduli_along_x_y_z_GPa": [62.5, 79.1, 146], "linear_compressibilities_along_x_y_z_per_TPa": [5.84, 4.93, 2.04], "longitudinal_sound_speed_km_per_s": 3.83, "transverse_sound_speed_km_per_s": 2.01, "mean_sound_speed_km_per_s": 2.25, "debye_temperature_K": 273, "minimum_lattice_thermal_conductivity_W_per_m_K": 0.72}, "measured": ["Measured: density 8.806 g/cm³ (ottoite, calculated from X-ray cell)."], "structure": {"cell": {"a": 13.125, "b": 5.761, "c": 7.564, "beta": 123.87}, "sites": [["Pb", "8f", 0.1587, 0.4907, 0.0026], ["Te", "4a", 0, 0, 0], ["O", "4e", 0, 0.1247, 0.25], ["O", "8f", 0.0553, 0.2978, 0.6282], ["O", "8f", 0.165, 0.1102, 0.1304]], "relaxed_in": "r²SCAN", "starting_structure": "a measured one from the Crystallography Open Database"}, "ground_state": {"method": "r²SCAN", "program": "dft", "energy_above_hull_meV_per_atom": 0, "magnetic_order": "none"}, "run_times": {"this_property": ["r²SCAN relaxation in a fixed cell for the elastic constants, 9 runs (16 atoms, 75 k-points): from 9 s (2 steps) to 30 s (6 steps) on 16 vCPUs (AMD EPYC), summing to 2.4 min."]}}